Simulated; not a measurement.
{"formula": "CsBi4Te6", "space_group": "C2/m", "property": "the gap and the moments in a hybrid functional", "method": {"name": "a hybrid functional, starting from the crystal as relaxed in r²SCAN+rVV10", "program": "dft", "settings": {"hybrid": "r2SCANh"}, "run_in": "r²SCANh", "as_run": ["The DFT code calculated the crystal as relaxed in r²SCAN+rVV10, with no atom moved, in r²SCANh, which has 10% exact exchange at every range, with the rest of exchange and correlation from r²SCAN."], "in_general": "Bands and any moments are made self-consistent in the hybrid from the ground state's magnetic order, with atoms held and without spin–orbit coupling. The less a crystal screens, the more exact exchange it needs. In our tests against 125 nonmagnetic solids' measured gaps, HSE06 was mostly nearer where PBE0 gave under 5 eV, which averaged 0.5 too wide. PBE0 was nearer above. Beyond 6.5 eV both fell short. The DFT code gives the levels and the moments, and our own scripts find the band edges among them.", "caveats": ["Spin–orbit coupling, which is left out, may narrow or close this gap. In our tests on 266 insulators with bismuth, pooled over methods from PBE and r²SCAN to hybrids and G₀W₀, it took 0.45 eV off the gap in the median, and up to 1.7."]}, "notes": ["The DFT code calculated the crystal as relaxed in r²SCAN+rVV10, with no atom moved, in r²SCANh, which has 10% exact exchange at every range, with the rest of exchange and correlation from r²SCAN."], "structure": {"cell": {"a": 52.026, "b": 4.397, "c": 14.53, "beta": 101.23}, "sites": [["Cs", "4i", 0.0542, 0, 0.0111], ["Cs", "4i", 0.3129, 0, 0.9845], ["Bi", "4i", 0.0149, 0, 0.2931], ["Bi", "4i", 0.0404, 0, 0.6387], ["Bi", "4i", 0.1359, 0, 0.2515], ["Bi", "4i", 0.1634, 0, 0.5912], ["Bi", "4i", 0.2646, 0, 0.2431], ["Bi", "4i", 0.2873, 0, 0.5894], ["Bi", "4i", 0.3848, 0, 0.223], ["Bi", "4i", 0.4105, 0, 0.5605], ["Te", "4i", 0.0808, 0, 0.2882], ["Te", "4i", 0.1055, 0, 0.6006], ["Te", "4i", 0.1244, 0, 0.9186], ["Te", "4i", 0.2027, 0, 0.2576], ["Te", "4i", 0.2251, 0, 0.575], ["Te", "4i", 0.2393, 0, 0.8976], ["Te", "4i", 0.3242, 0, 0.2592], ["Te", "4i", 0.346, 0, 0.5721], ["Te", "4i", 0.3775, 0, 0.8881], ["Te", "4i", 0.4418, 0, 0.2182], ["Te", "4i", 0.4665, 0, 0.5345], ["Te", "4i", 0.4922, 0, 0.8523]], "relaxed_in": "r²SCAN+rVV10", "starting_structure": "a measured one from the Crystallography Open Database"}, "values": {"band_gap_by_r²SCANh_in_eV": 0.86}, "notes_on_the_results": {"notes": ["Band gap (r²SCANh): 0.86 eV, indirect, from Γ to a point near k = (0.45, 0, −0.16). At their nearest, the two edges' k-points lie 0.08 Å⁻¹ apart. The least direct gap is 0.89 eV, at a point near k = (0.52, 0, −0.04). Spin–orbit coupling, which is left out, may narrow or close this gap. In our tests on 266 insulators with bismuth, pooled over methods from PBE and r²SCAN to hybrids and G₀W₀, it took 0.45 eV off the gap in the median, and up to 1.7. r²SCAN+rVV10's own gap is 0.54 eV, and its least direct gap is 0.56 eV. Here k is in the reciprocal axes of the conventional cell."]}, "run_times": {"this_calculation": ["r²SCANh single point (44 atoms, 10 k-points): 90 s on 32 vCPUs (AMD EPYC).", "r²SCANh single point with band energies (44 atoms, 10 k-points, bands at 3 k-points): 2.6 min on 32 vCPUs (AMD EPYC).", "Together these used 2.2 vCPU-hours."]}}